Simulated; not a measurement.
{"formula": "Na2BSO4F3", "space_group": "P-1", "property": "Bader charges", "method": {"name": "r²SCAN, with Bader's analysis of the density", "program": "our DFT code", "known_error": "In our tests on over 100 crystals, our DFT code's and VASP's mean charges of an element differed by 0.01 e in the median, and by about 0.3 e at most, in perchlorates, where our DFT code's match a calculation with all the electrons."}, "notes": ["A Bader charge is not an oxidation state: in a salt it's usually smaller, and in an alloy it also counts how the atoms share the space.", "Our own script averages the atoms' charges, and gives any maximum of the density on a bond between two like atoms of a non-metal or metalloid to those atoms.", "The remaining notes are on the crystal's structure and ground state.", "The gap in r²SCAN is typically 20 to 30% too narrow, by our tests."], "structure": {"cell": {"a": 6.567, "b": 6.574, "c": 6.594, "alpha": 83.92, "beta": 66.82, "gamma": 83.27}, "sites": [["Na", "2i", 0.2386, 0.4155, 0.2644], ["Na", "2i", 0.2263, 0.8488, 0.8895], ["B", "2i", 0.3395, 0.8848, 0.3562], ["S", "2i", 0.269, 0.354, 0.775], ["O", "2i", 0.1487, 0.2022, 0.9467], ["O", "2i", 0.1437, 0.4504, 0.6462], ["O", "2i", 0.3501, 0.5031, 0.8702], ["O", "2i", 0.4745, 0.2391, 0.6042], ["F", "2i", 0.1778, 0.9196, 0.5633], ["F", "2i", 0.2593, 0.7812, 0.2316], ["F", "2i", 0.4103, 0.0737, 0.2405]], "relaxed_in": "r²SCAN", "starting_structure": "a calculated one from the Materials Project"}, "values": {"mean_charges_e": {"Na": 0.91, "B": 2.5, "S": 4.08, "O": -1.46, "F": -0.86}, "mean_basin_volumes_Å3": {"Na": 8.5, "B": 1.0, "S": 3.5, "O": 15.9, "F": 14.9}}, "ground_state": {"method": "r²SCAN", "program": "our DFT code", "energy_above_hull_meV_per_atom": 0, "magnetic_order": "none"}, "run_times": {"this_property": ["Our DFT code, r²SCAN single point with Bader charges (22 atoms, 150 k-points): 16 s on 16 vCPUs (AMD EPYC)."]}}